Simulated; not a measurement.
{"formula": "V4As3", "space_group": "C2/m", "property": "surface energy and work function", "of": {"face": "(0 0 1)", "terminations": ["half a plane of V, with As at 0.97 Å beneath it as cut", "half a plane of V, with As at 1.33 Å beneath it as cut"]}, "method": {"name": "r²SCAN on a slab", "program": "dft", "known_error": "In our r²SCAN tests on four faces of Fe and Ni, work functions were 0.25 to 1.0 eV too low, and Fe's mean surface energy matched measurement; other magnets' are untested."}, "notes": ["The slab was started in the crystal's magnetic order, and no other was tried at the face.", "The surface stress is rough: in our test on one face of a metal, it went from 0.8 to 1.9 N/m with the mesh and the thickness.", "The moments are sizes, for each element's outermost atoms, however deep those lie. Each is within a sphere whose radius is about 0.4 of its atom's shortest bond, so a change in that bond at the face changes the value by that alone.", "The cut leaves half of one plane on each side, and a face that ends in a whole plane can have very different values.", "The cut breaks 21.4 V–As (2.49 to 2.61 Å) and 4.3 V–V (2.99 to 3.17 Å) bonds per nm², for the two new faces together.", "The slab's two sides differ, so its energy and stress are their means, and any pair of numbers is in the order of the terminations.", "The slab is bare and stoichiometric. A learned potential (PET-OMat) chose its cut and starting positions, from which r²SCAN relaxed it, with its middle held. A reconstruction may have been missed, and no other thickness was tried.", "The remaining notes are on the crystal's structure and ground state.", "r²SCAN can give a metal moments that are too large, or that the real one lacks, and can choose the wrong order.", "r²SCAN's large moments on V made several metals' volumes over 5% too large in our tests."], "values": {"mean_surface_energy_J_per_m2": 1.45, "work_function_eV": [3.95, 4.11], "mean_tensile_surface_stress_averaged_over_directions_N_per_m": 0.0, "outer_atoms_move_out_from_slab_middle_A": [{"V": -0.72}, {"V": -0.4}], "moment_within_spheres_of_topmost_atoms_μB": [{"V": 1.93}, {"V": 2.13}], "their_moment_within_spheres_in_the_crystal_μB": [{"V": 1.68}, {"V": 1.68}]}, "structure": {"cell": {"a": 13.839, "b": 3.375, "c": 9.47, "beta": 100.52}, "sites": [["V", "2a", 0, 0, 0], ["V", "2c", 0, 0, 0.5], ["V", "4i", 0.2217, 0, 0.1614], ["V", "4i", 0.3457, 0, 0.5575], ["V", "4i", 0.4374, 0, 0.2814], ["As", "4i", 0.0686, 0, 0.2652], ["As", "4i", 0.1834, 0, 0.6527], ["As", "4i", 0.3643, 0, 0.0187]], "relaxed_in": "r²SCAN", "starting_structure": "a measured one from the Crystallography Open Database", "slab": {"atoms": 56, "thickness_A": 18.6, "surface_cell": {"a": 3.38, "b": 13.84, "gamma": 90.0}}}, "ground_state": {"method": "r²SCAN", "program": "dft", "energy_above_hull_meV_per_atom": 0, "magnetic_order": "antiferromagnetic"}, "notes_on_the_results": {"notes": ["Another cut of this face gives 1.44 J/m², as the mean of its two sides."]}, "run_times": {"this_property": ["The learned potential PET-OMat, first guess at the structure, which DFT may not use (28 atoms): 9 s on 4 vCPUs (Intel Xeon).", "The learned potential PET-OMat, screening and relaxations of candidate slabs, 3 runs (at most 96 atoms): from 41 s (1 face) to 3.7 min (9 faces) on 16 vCPUs (Intel Xeon), summing to 5.5 min.", "r²SCAN relaxation in a fixed cell, 5 runs (56 atoms, spin-polarised, cell with vacuum): from 4.3 min (33 k-points, 5 steps) to 6.7 min (22 k-points, 6 steps) on 16 vCPUs (AMD EPYC), summing to 27 min.", "r²SCAN single point, 8 runs (spin-polarised): from 87 s (28 atoms, 448 k-points) to 5.3 min (56 atoms, 64 k-points, cell with vacuum) on 16 vCPUs (AMD EPYC), summing to 26 min.", "Together these used 16 vCPU-hours.", "These runs were for 5 cuts of its faces together."]}}